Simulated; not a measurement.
{"material": "amorphous In₀.₆Nb₀.₄O₁.₉ on 4H-SiC", "family": "amorphous insulators on GaN and silicon carbide", "design": {"channel": "4H-SiC", "host": "In", "guest": "Nb", "share": 0.4, "nitrogen": 0}, "what": "one cell of amorphous In₀.₆Nb₀.₄O₁.₉", "formula": "In23Nb15O72", "method": "Quenched from the melt with the learned potential PET-MAD, which also gave the vibrations, and relaxed with its cell in r²SCAN (our DFT code). The gap with vibrations is from one snapshot, so its difference from the gap at rest is noisy. A gap is at Γ. It passes over one filled level for every 20 anions, and up to as many empty ones that are spread over fewer than ten atoms. The optical permittivity is from r²SCAN in VASP.", "check_against_measurements": {"summary": "Barriers for holes were compared with 18 photoemission values from three groups, mostly of simple oxides on GaN. A change of insulator within one group's values was 0.63 eV off, against 1.03 eV for predicting no change, but among the metal oxides alone it was hardly better than predicting no change. Barriers for electrons failed the same check (1.6 eV off, no better than no change), and oxynitrides, the interface's own dipole and the other properties are unchecked.", "properties": {"barrier for holes": {"bar": "missed, with an error in a change of 0.63 eV, where 0.5 was allowed and predicting no change gives 1.03", "least_change_taken_as_resolved": "0.65 eV"}}, "failed": {"barrier for electrons": "an error in a change of 1.63 eV, against a bar of 0.50 and 1.60 for predicting no change"}}, "known_limit": "Against 12 measured cases on GaN and SiC, ten of this method's conduction edges were within about 0.8 eV, as often high as low. MgO's was about 3 eV too low, and that of an oxide of Al and Ti 1.5 eV too high. So a change in the barrier for electrons between insulators was no better than predicting none.", "caveats": ["By our own rule, a cell is partly crystallised if its cations' strongest Bragg peak is over half a perfect crystal's. Glassy ones have 0.15 to 0.4 of it, and some lie between.", "The hybrid's gaps of these glasses can miss those of real films by about 2 eV either way. Silica's is 9.9 eV against a measured 8.9 (Afanas'ev and Stesmans, 2000), and MgO's barriers on GaN are 2.3 eV for holes and 0.1 for electrons, against a measured 1.2 and 2.8 (Supardan and colleagues, 2019)."], "quench_ps": 14.4, "partly_crystallised": false, "density_g_cm3": 5.434, "optical_permittivity_zz": 4.184, "gap_ev": {"r2scan": 2.958, "hse06": 3.99, "dielectric_dependent_pbe0": 4.633, "dielectric_dependent_pbe0_with_vibrations": 4.345}, "cations": {"In": {"anions_around": 5.435, "median_bond_angstrom": 2.156}, "Nb": {"anions_around": 5.533, "median_bond_angstrom": 1.946}}, "largest_force_left_ev_angstrom": 0.037, "structure_from_learned_potential": {"lattice_angstrom": [[11.698, 0.0, 0.0], [0.0, 11.698, 0.0], [0.0, 0.0, 11.698]], "sites_fractional": [["Nb", 0.7069, 0.5756, 0.0378], ["O", 0.8992, 0.9266, 0.6193], ["O", 0.6997, 0.908, 0.5076], ["Nb", 0.8346, 0.9497, 0.9724], ["In", 0.7571, 0.7349, 0.4879], ["Nb", 0.5292, 0.3618, 0.1724], ["O", 0.4231, 0.3526, 0.7912], ["In", 0.7801, 0.1773, 0.804], ["In", 0.4076, 0.4323, 0.944], ["O", 0.8925, 0.3975, 0.3319], ["In", 0.7753, 0.2695, 0.3313], ["O", 0.4761, 0.0645, 0.4424], ["O", 0.7799, 0.3122, 0.9111], ["In", 0.2936, 0.0184, 0.4824], ["In", 0.1594, 0.6576, 0.7834], ["In", 0.0365, 0.632, 0.5278], ["O", 0.2847, 0.2937, 0.9883], ["O", 0.1166, 0.9405, 0.8035], ["In", 0.885, 0.1115, 0.5667], ["O", 0.7355, 0.671, 0.9191], ["O", 0.5601, 0.8984, 0.6852], ["O", 0.8677, 0.1269, 0.3952], ["O", 0.7573, 0.8963, 0.2851], ["Nb", 0.1439, 0.2522, 0.022], ["O", 0.8515, 0.2795, 0.6519], ["O", 0.9918, 0.9468, 0.3312], ["In", 0.3886, 0.8812, 0.7118], ["O", 0.7251, 0.5511, 0.459], ["O", 0.7488, 0.1347, 0.2052], ["O", 0.384, 0.4271, 0.1206], ["O", 0.3042, 0.1177, 0.1942], ["O", 0.2383, 0.1947, 0.7932], ["O", 0.1793, 0.5759, 0.6204], ["O", 0.9064, 0.0619, 0.8683], ["Nb", 0.7407, 0.2406, 0.0616], ["Nb", 0.1138, 0.8427, 0.316], ["O", 0.1858, 0.7414, 0.9467], ["O", 0.3717, 0.6391, 0.371], ["O", 0.4815, 0.0906, 0.8428], ["O", 0.6058, 0.7361, 0.3832], ["In", 0.9423, 0.4255, 0.9104], ["O", 0.0865, 0.4303, 0.036], ["O", 0.4663, 0.3985, 0.4736], ["O", 0.4347, 0.8399, 0.8866], ["Nb", 0.491, 0.2292, 0.459], ["Nb", 0.3663, 0.735, 0.9936], ["O", 0.7238, 0.9208, 0.8406], ["O", 0.6548, 0.4369, 0.6531], ["O", 0.7274, 0.6471, 0.1855], ["O", 0.0197, 0.5979, 0.8912], ["In", 0.8465, 0.5715, 0.3138], ["O", 0.575, 0.4868, 0.0152], ["O", 0.9141, 0.7079, 0.4141], ["In", 0.2667, 0.2616, 0.2912], ["O", 0.0415, 0.0894, 0.6431], ["O", 0.9967, 0.574, 0.2081], ["Nb", 0.0561, 0.9081, 0.6548], ["O", 0.2697, 0.6373, 0.1321], ["O", 0.3815, 0.8542, 0.521], ["O", 0.0136, 0.7419, 0.6867], ["O", 0.4881, 0.9006, 0.2654], ["O", 0.4852, 0.0264, 0.0744], ["O", 0.6935, 0.3636, 0.1959], ["In", 0.8771, 0.6906, 0.8096], ["O", 0.7168, 0.1021, 0.9734], ["O", 0.0383, 0.2779, 0.8901], ["O", 0.5679, 0.266, 0.0499], ["O", 0.6465, 0.2408, 0.444], ["O", 0.929, 0.4962, 0.5422], ["In", 0.3044, 0.6854, 0.5362], ["In", 0.0922, 0.6254, 0.0664], ["In", 0.572, 0.9651, 0.9375], ["Nb", 0.8102, 0.4356, 0.6295], ["O", 0.1388, 0.9207, 0.5218], ["O", 0.3382, 0.0438, 0.6593], ["In", 0.478, 0.438, 0.649], ["Nb", 0.3767, 0.9823, 0.1731], ["O", 0.2433, 0.4403, 0.3029], ["In", 0.0759, 0.1211, 0.8122], ["O", 0.4916, 0.7229, 0.0873], ["In", 0.1212, 0.9046, 0.9941], ["O", 0.699, 0.8856, 0.0531], ["O", 0.5134, 0.5117, 0.2602], ["O", 0.0898, 0.807, 0.1611], ["In", 0.5341, 0.8948, 0.4405], ["O", 0.9368, 0.8328, 0.9355], ["O", 0.7665, 0.7477, 0.6734], ["In", 0.5441, 0.5664, 0.4318], ["O", 0.3533, 0.5991, 0.9047], ["O", 0.4597, 0.6053, 0.5916], ["O", 0.1206, 0.2622, 0.1867], ["O", 0.2991, 0.1952, 0.4476], ["O", 0.2948, 0.8828, 0.0713], ["O", 0.1503, 0.7154, 0.4113], ["O", 0.4645, 0.268, 0.2846], ["Nb", 0.342, 0.5465, 0.2449], ["O", 0.2465, 0.9292, 0.3148], ["O", 0.7367, 0.0795, 0.6676], ["O", 0.8906, 0.2728, 0.1028], ["In", 0.6242, 0.7984, 0.2005], ["Nb", 0.8529, 0.0122, 0.2647], ["In", 0.9963, 0.3954, 0.1896], ["O", 0.8577, 0.5049, 0.7662], ["O", 0.1288, 0.0875, 0.9958], ["O", 0.9102, 0.9947, 0.112], ["Nb", 0.7146, 0.909, 0.6742], ["O", 0.8371, 0.4916, 0.0403], ["O", 0.4752, 0.2301, 0.6211], ["O", 0.2512, 0.7788, 0.6924], ["Nb", 0.3862, 0.1742, 0.7521]]}, "structure_after_r2scan": {"lattice_angstrom": [[11.627, -0.167, -0.155], [-0.167, 11.61, 0.409], [-0.155, 0.409, 11.758]], "sites_fractional": [["Nb", 0.7174, 0.5786, 0.0432], ["O", 0.9055, 0.9269, 0.631], ["O", 0.7029, 0.9156, 0.5062], ["Nb", 0.8337, 0.9484, 0.9722], ["In", 0.77, 0.7524, 0.4763], ["Nb", 0.5354, 0.3764, 0.1702], ["O", 0.4235, 0.3497, 0.7974], ["In", 0.771, 0.1818, 0.7914], ["In", 0.3998, 0.436, 0.9401], ["O", 0.8924, 0.3814, 0.3363], ["In", 0.7639, 0.2604, 0.3268], ["O", 0.4781, 0.0667, 0.4483], ["O", 0.7751, 0.3098, 0.9005], ["In", 0.2941, 0.0189, 0.4802], ["In", 0.1692, 0.6542, 0.7938], ["In", 0.0438, 0.6353, 0.5428], ["O", 0.2767, 0.2998, 0.9927], ["O", 0.1115, 0.9453, 0.8113], ["In", 0.8912, 0.1116, 0.5656], ["O", 0.7467, 0.6748, 0.9173], ["O", 0.5599, 0.8892, 0.6817], ["O", 0.8614, 0.1193, 0.3929], ["O", 0.7633, 0.8843, 0.2918], ["Nb", 0.1353, 0.2503, 0.0241], ["O", 0.8544, 0.2804, 0.6396], ["O", 0.9951, 0.9568, 0.3261], ["In", 0.3874, 0.8794, 0.7103], ["O", 0.7339, 0.5483, 0.4687], ["O", 0.7315, 0.1307, 0.2048], ["O", 0.3855, 0.4365, 0.1171], ["O", 0.3154, 0.1223, 0.1854], ["O", 0.2455, 0.1791, 0.8098], ["O", 0.1911, 0.5779, 0.6363], ["O", 0.8999, 0.0677, 0.865], ["Nb", 0.729, 0.2309, 0.0547], ["Nb", 0.1127, 0.8465, 0.3216], ["O", 0.1776, 0.7439, 0.9533], ["O", 0.3724, 0.6373, 0.3685], ["O", 0.4987, 0.0866, 0.8311], ["O", 0.608, 0.7373, 0.3885], ["In", 0.9334, 0.4199, 0.9057], ["O", 0.076, 0.4243, 0.0378], ["O", 0.4665, 0.4032, 0.4719], ["O", 0.4302, 0.8371, 0.8875], ["Nb", 0.4881, 0.234, 0.4596], ["Nb", 0.3534, 0.7365, 0.0008], ["O", 0.7243, 0.915, 0.8403], ["O", 0.659, 0.4212, 0.6537], ["O", 0.7348, 0.6455, 0.1877], ["O", 0.0165, 0.5954, 0.8892], ["In", 0.8675, 0.5613, 0.3351], ["O", 0.5757, 0.4999, 0.0164], ["O", 0.9264, 0.7167, 0.4132], ["In", 0.271, 0.2598, 0.2771], ["O", 0.0522, 0.0952, 0.6402], ["O", 0.9989, 0.5637, 0.2123], ["Nb", 0.0687, 0.9091, 0.6603], ["O", 0.2604, 0.6347, 0.1313], ["O", 0.3821, 0.8516, 0.5239], ["O", 0.015, 0.739, 0.6869], ["O", 0.4949, 0.9059, 0.2648], ["O", 0.4824, 0.0273, 0.0628], ["O", 0.6962, 0.3791, 0.1966], ["In", 0.8764, 0.6818, 0.7978], ["O", 0.7111, 0.0989, 0.9696], ["O", 0.0394, 0.2823, 0.8833], ["O", 0.567, 0.2741, 0.0521], ["O", 0.6454, 0.2481, 0.4502], ["O", 0.9398, 0.4957, 0.5208], ["In", 0.3107, 0.6808, 0.5325], ["In", 0.0834, 0.6164, 0.0654], ["In", 0.5703, 0.9556, 0.9379], ["Nb", 0.8105, 0.4374, 0.6116], ["O", 0.135, 0.9311, 0.5174], ["O", 0.3341, 0.0452, 0.6593], ["In", 0.4816, 0.4319, 0.6497], ["Nb", 0.3797, 0.984, 0.1688], ["O", 0.2481, 0.4349, 0.2993], ["In", 0.0723, 0.1258, 0.8105], ["O", 0.4754, 0.7222, 0.1024], ["In", 0.1165, 0.9047, 0.0008], ["O", 0.6931, 0.876, 0.0533], ["O", 0.5179, 0.5185, 0.2599], ["O", 0.0888, 0.8099, 0.1734], ["In", 0.5352, 0.8974, 0.4408], ["O", 0.9417, 0.8384, 0.9581], ["O", 0.7635, 0.7449, 0.6645], ["In", 0.5495, 0.5667, 0.433], ["O", 0.3326, 0.6033, 0.903], ["O", 0.4659, 0.6032, 0.592], ["O", 0.1134, 0.2519, 0.1885], ["O", 0.3029, 0.1967, 0.4394], ["O", 0.2933, 0.8826, 0.0711], ["O", 0.1572, 0.7169, 0.4226], ["O", 0.4697, 0.2766, 0.2854], ["Nb", 0.3464, 0.5479, 0.2443], ["O", 0.2499, 0.9314, 0.3128], ["O", 0.7384, 0.0771, 0.6613], ["O", 0.8809, 0.267, 0.0999], ["In", 0.6236, 0.7904, 0.2052], ["Nb", 0.8513, 0.0115, 0.2654], ["In", 0.9864, 0.3842, 0.1907], ["O", 0.8658, 0.5048, 0.7442], ["O", 0.1197, 0.0871, 0.0022], ["O", 0.8956, 0.0047, 0.1118], ["Nb", 0.7151, 0.9052, 0.6752], ["O", 0.8412, 0.4886, 0.0367], ["O", 0.4668, 0.2379, 0.6216], ["O", 0.2306, 0.7989, 0.6954], ["Nb", 0.3875, 0.1691, 0.7538]]}, "run_times": ["r²SCAN and HSE06 on the channel's crystal in our DFT code (8 atoms): 8 s on 16 vCPUs (Intel Xeon).", "melt, quench and vibrations of the glass with PET-MAD, 6 runs (110 atoms): 2,254 to 3,776 s each on 4 vCPUs (AMD EPYC).", "r²SCAN relaxation of the glass in our DFT code, 6 runs (110 atoms): 242 to 1,041 s each on 16 vCPUs (Intel Xeon).", "levels of the glass in our DFT code, once with HSE06 and twice with dielectric-dependent PBE0, 6 runs (110 atoms): 307 to 687 s each on 16 vCPUs (AMD EPYC, Intel Xeon).", "melt and quench of the insulator on the channel with PET-MAD, 10 runs (279 atoms): 1,033 to 1,771 s each on 16 vCPUs (AMD EPYC, Intel Xeon).", "r²SCAN relaxation of the stack in our DFT code, 10 runs (375 atoms): 242 to 481 s each on 16 vCPUs (Intel Xeon)."]}